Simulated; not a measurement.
{"property": "XPS core-level shifts at a defect", "host": "α-quartz SiO₂", "formula": "SiO2", "space_group": "P3_221", "defect": "Sc on a site of Si", "symbol": "Sc_Si(-1)", "charge": -1, "series": ["Core-level shifts of the host's atoms around a guest on a site of Si in α-quartz SiO₂"], "method": "Every value is calculated by DFT, and not measured, in the plane-wave PAW program VASP 6.6.1. The cell has 144 sites, on a lattice from r²SCAN in our DFT code, with one mean-value k-point, a cutoff of 410 eV and the PAW files O, Sc_sv and Si_GW. The start is the lowest state of this charge in an earlier search of many sites, shapes and spins, in r²SCAN and HSE06. Its relaxation is in the meta-GGA r²SCAN, as a closed shell. That state's bonds, charges and core levels are used to choose at most three atoms, within 5.5 Å of the defect. On that structure, r²SCAN, the screened hybrid HSE06 and the GGA PBEsol give each one's binding energy as the difference of two total energies (ΔSCF), without and with a whole core hole. Its electron leaves the cell, the valence electrons relax, and the atoms and the other core electrons are held. The hole has no spin, and there is no spin–orbit coupling. Such an energy holds a constant of the PAW file, so only its shift is given, from a reference in the same supercell. Our own code aligns each cell with the perfect one by its far atoms' core levels, and takes out the potential of a charged defect's images, as Kumagai and Oba's point charges (Phys. Rev. B 89, 195205) in the crystal's calculated static permittivity. Bader charges are from critic2, with the smooth valence density summed in the whole density's basins, so they can differ from all-electron ones. The warm-ups start from neutral atoms' density, which in a charged cell draws a harmless warning from VASP's mixer (BRMIX).", "definitions": "A positive shift is to a higher binding energy. It's that between two peaks of one sample, with one Fermi level, in the limit of few defects. A defect that moves the Fermi level also moves all the peaks together, which isn't counted. A charged defect's own potential is counted, with no screening by free carriers or by a nearby defect of the other sign. The initial-state part is from the Kohn–Sham core level in the ground state, and the screening part is the rest, which is negative where the electrons screen the hole better than at the reference. The final state is the one that an SCF with a closed shell reached, and there are no satellites, widths or intensities. Few atoms lie beside a dilute defect, so a shift doesn't show that its peak could be seen. A small v is a vacancy.", "lab_check": "This method missed its lab check, whose mark was a mean miss of 25%. On 36 shifts of a host's atom with one or two known bonds changed, r²SCAN's mean miss was 0.63 eV, or 56% of the measured shifts' mean size (59% in HSE06 and 52% in PBEsol). Of the 34 that were measured at 0.3 eV or more, it gave 33 the right sign and 1 almost no shift, but it gave the smaller shift of Si–H in silicon the wrong sign. All are lines of O, C, Si, Ge or As, so no metal's line was checked, and none was measured at a lone defect in a bulk crystal. They are of the same bond at a surface, at an interface or in a film, where its strain, screening and charge differ. Our shift was too large in 13 of the 14 where our defect was charged (mostly O–H), and too small in 15 of the 22 where it was neutral. On 6 shifts between two forms of a guest, mostly in heavily doped or implanted samples, r²SCAN's mean miss was 2.55 eV (89%), with every sign right. Most of that miss is from two shifts in SiO₂ between forms of opposite charge, which it made about 2.5 times too large.", "known_error": "In our tests in r²SCAN, a cell about twice as large moved 35 shifts at 16 charged defects by a mean 0.02 eV (1.5% of their mean size) and at most 0.08, and 12 shifts at 6 neutral ones by a mean 0.04 eV (6%) and at most 0.15, at a deep defect in silicon. A cutoff of 600 eV with harder PAW files for the light elements moved 20 shifts by a mean 0.01 eV (0.7%). Like atoms' core levels in the perfect cells differ by up to 0.04 eV, and mostly by under 0.01, so a shift of under 0.1 eV means little. Searching 47 defects again, with three times the random moves, found a state that was over 0.1 eV lower at 5 of their 154 stable charges (3%), all in oxides.", "notes": ["Sc's own line isn't given, as this defect is the reference for Sc's other forms in this crystal.", "In our tests on a few gas molecules, the frozen core of this PAW file for Si made Si 2p shifts about 10% larger than all-electron ΔSCF's in PySCF with bonds to F or Cl, and about 20% with bonds to O."], "lines": [{"line": "O 1s", "atom": "O5", "which": "the O whose bonds the defect changes most, or one of several such, which is on or near a site of its own, 1.9 Å from the nearest part of the defect", "neighbours_in_r²SCAN": "1 Si at 1.58 Å and 1 Sc at 1.95 Å", "Bader_charge_in_r²SCAN_e": -1.5, "against": "the line of O in the perfect crystal", "shift_eV": {"r²SCAN": -2.8, "HSE06": -2.79, "PBEsol": -2.72}, "agreement_between_methods": "The three methods agree on the sign. They span 0.08 eV, or 3% of their mean size.", "parts_in_r²SCAN_eV": {"initial_state": -2.28, "screening": -0.52}, "alignment_and_images_included_in_r²SCAN_eV": -0.73, "reference_sites_in_r²SCAN": [{"neighbours": "2 Si at 1.61 to 1.62 Å", "Bader_charge_e": -1.62}]}, {"line": "Si 2p", "atom": "Si9", "which": "of the Si at and around the defect, the one with the largest initial-state shift, which is on or near a site of its own, 3.2 Å from the nearest part of the defect", "neighbours_in_r²SCAN": "4 O at 1.58 to 1.64 Å", "Bader_charge_in_r²SCAN_e": 3.21, "against": "the line of Si in the perfect crystal", "shift_eV": {"r²SCAN": -1.52, "HSE06": -1.52, "PBEsol": -1.48}, "agreement_between_methods": "The three methods agree on the sign. They span 0.04 eV, or 3% of their mean size.", "parts_in_r²SCAN_eV": {"initial_state": -1.43, "screening": -0.09}, "alignment_and_images_included_in_r²SCAN_eV": -0.7, "reference_sites_in_r²SCAN": [{"neighbours": "4 O at 1.61 to 1.62 Å", "Bader_charge_e": 3.23}]}], "structure_in_r²SCAN": {"shape": "One Sc lies on a 4-fold site of Si, with 4 O at 1.94 to 1.95 Å.", "largest_force_eV_per_Å": 0.03, "triplet_above_the_closed_shell_at_this_structure_and_k_point_eV": 6.58, "nearest_and_most_shifted_atoms": {"columns": "atom, x, y and z (Å from the defect's middle), Bader charge (e), and initial-state shift (eV; O 1s and Si 2p) from its own site in the perfect crystal, or for one of the defect's own atoms from its reference", "rows": ["Sc1 0.000 0.000 0.000 +2.07 –", "O2 -1.100 1.447 0.669 -1.50 -2.25", "O3 -1.140 -1.428 -0.650 -1.50 -2.26", "O4 1.158 -0.597 1.447 -1.50 -2.27", "O5 1.168 0.575 -1.449 -1.50 -2.28", "Si6 -0.922 -2.436 -1.846 +3.21 -1.39", "Si7 -0.902 2.458 1.865 +3.21 -1.40", "Si8 1.674 2.000 -1.896 +3.21 -1.43", "Si9 1.679 -2.018 1.884 +3.21 -1.43", "O10 -1.758 1.811 -2.384 -1.62 -0.66", "O11 0.619 -2.515 -2.368 -1.62 -0.84", "O12 -1.763 -1.868 2.431 -1.62 -0.65", "O13 1.695 3.073 -0.664 -1.62 -0.91", "O14 0.627 2.575 2.409 -1.62 -0.84", "O15 1.687 -3.099 0.658 -1.62 -0.90", "O16 -3.730 0.609 -1.153 -1.61 -0.69"]}, "primitive_cell_Å": ["4.9192 0.0000 0.0000", "-2.4596 4.2602 0.0000", "0.0000 0.0000 5.4160"], "supercell_matrix": [[-2, 1, 0], [-2, -3, 0], [2, 1, 2]], "nearest_image_Å": 13}, "run_times": ["r²SCAN relaxation in VASP, with core levels and a triplet's single point (144 atoms): 1,035 s on 16 vCPUs (AMD EPYC).", "r²SCAN relaxation of the perfect cell in VASP, with core levels and Bader charges (144 atoms): 271 s on 16 vCPUs (Intel Xeon).", "r²SCAN single point in VASP, and its Bader charges in critic2, 2 runs (144 atoms): 191 to 277 s each on 16 vCPUs (AMD EPYC).", "r²SCAN single points without a core hole and with each, in VASP, from a semilocal warm-up, 3 runs (144 atoms): 248 to 429 s each on 16 vCPUs (AMD EPYC, Intel Xeon).", "HSE06 single point without a core hole, in VASP, from a semilocal warm-up, 2 runs (144 atoms): 608 to 679 s each on 16 vCPUs (AMD EPYC).", "HSE06 single point with a core hole, in VASP, from a semilocal warm-up, 4 runs (144 atoms): 633 to 1,044 s each on 16 vCPUs (AMD EPYC).", "PBEsol single points without a core hole and with each, in VASP, from a semilocal warm-up, 3 runs (144 atoms): 152 to 176 s each on 16 vCPUs (AMD EPYC).", "PBEsol single point without a core hole, in VASP, from a semilocal warm-up (144 atoms): 74 s on 16 vCPUs (Intel Xeon)."]}